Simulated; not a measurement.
{"formula": "Bi3PtO7", "space_group": "C222_1", "property": "magnetic ground state among collinear orders", "method": {"name": "r²SCAN", "program": "dft", "known_error": "On oxides and halides that come out as metals without a U in our tests, it told rightly whether a magnet has a net moment or is an antiferromagnet in 25 of 44, and gave moments to 32 of 38 that have no magnetic order. Its competing phases and elements may have used one too. Put on one zero, their energies agreed within 0.13 meV per atom in nine of ten, but about one magnetic run in fifty ended in another state."}, "notes": ["The values leave out spin–orbit coupling."], "values": {"magnetic_order": "none", "kind_of_order_is_decided_in_this_method": true, "net_moment_μB_per_formula_unit": 0.0}, "structure": {"cell": {"a": 7.78, "b": 10.632, "c": 7.522}, "sites": [["Bi", "4a", 0.024, 0, 0], ["Bi", "8c", 0.2353, 0.2652, 0.755], ["Pt", "4a", 0.4988, 0, 0], ["O", "4b", 0, 0.1359, 0.25], ["O", "4b", 0, 0.5662, 0.25], ["O", "4b", 0, 0.858, 0.25], ["O", "8c", 0.1859, 0.3731, 0.03], ["O", "8c", 0.1977, 0.3782, 0.4722]], "relaxed_in": "r²SCAN", "starting_structure": "a calculated one from the Alexandria database"}, "ground_state": {"method": "r²SCAN", "program": "dft", "energy_above_hull_meV_per_atom": 50}, "notes_on_the_results": {"notes": ["No lower state came from starting with parallel or opposed spins.", "The ground state's Fermi level lies about 0.4 eV below a gap of about 0.7 eV, with 2 holes between them for every 22 atoms."]}}